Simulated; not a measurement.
{"formula": "Sr5As2", "space_group": "C2/c", "property": "relaxed structure and formation energy", "method": {"name": "r²SCAN+rVV10", "program": "dft", "known_error": "On compounds with a large volume per atom in our tests, it missed measured formation enthalpies by 0.06 eV per atom and volumes by 1.7% on average. Its competing phases and elements may have used any of our builds. Put on one zero, their energies agreed within 0.13 meV per atom in nine of ten, but about one magnetic run in fifty ended in another state."}, "notes": ["A learned potential took the relaxation's first steps, and DFT finished it. No distortion of lower symmetry was looked for, except any that an order of spins or orbitals brings, so the crystal may be unstable against one.", "A label such as Sr1 counts that element's sites, in the structure's order.", "The formation energy is relative to fcc Sr (ferromagnetic in r²SCAN+rVV10, unlike the real metal; the moments lower that metal by about 8 meV per Sr atom) and grey As.", "Our list of phases has no other structure of this formula, so none was compared."], "caution": "Some of these results are doubtful; see the notes after them.", "values": {"formation_energy_eV_per_atom": -0.928, "energy_above_hull_meV_per_atom": 58, "cohesive_energy_eV_per_atom": 3.19, "band_gap_eV": 0.0, "states_at_fermi_level_per_eV_per_atom": 0.012, "unenhanced_sommerfeld_coefficient_mJ_per_K2_per_mol_of_atoms": 0.03, "density_g_per_cm3": 3.8, "volume_Å3_per_atom": 36.7, "magnetic_order": "ferrimagnetic", "kind_of_order_is_decided_in_this_method": true, "net_moment_μB_per_formula_unit": 0.0, "dimensions_of_bonding": 3, "is_polar": false, "nearest_neighbours_Å": {"Sr–As": 3.14}, "neighbours": {"Sr1": "4 As (2 at 3.14 and 2 at 3.26 Å) [SrAs₄, with angles of 95, 100, 102 and 153°]", "Sr2": "3 As (1 at 3.16, 1 at 3.25 and 1 at 3.76 Å, the nearest two 143° apart) [SrAs₃, with angles of 88, 115 and 143°]", "Sr3": "3 As (1 at 3.16, 1 at 3.19 and 1 at 3.50 Å) [SrAs₃, flat, with angles of 102, 108 and 150°]", "As": "8 Sr at 3.14 to 3.76 Å"}, "shortest_distances_of_other_pairs_Å": {"Sr–Sr": 3.74}, "lowest_mixture_of_other_formulas": [{"formula": "Sr5As3", "space_group": "P6_3/mcm", "share_of_atoms": 0.762, "formation_energy_eV_per_atom": -1.293, "structure_is_from": "the Materials Project"}, {"formula": "Sr", "share_of_atoms": 0.238}], "energy_above_that_mixture_meV_per_atom": 58}, "structure": {"cell": {"a": 17.354, "b": 7.245, "c": 8.226, "beta": 96.54}, "sites": [["Sr", "4e", 0, 0.087, 0.25], ["Sr", "8f", 0.09, 0.4055, 0.9169], ["Sr", "8f", 0.2165, 0.0759, 0.3219], ["As", "8f", 0.1075, 0.1908, 0.5881]], "relaxed_in": "r²SCAN+rVV10", "before_relaxation": {"source": "a calculated one from the Alexandria database", "space_group": "C2/c", "cell": {"a": 17.658, "b": 7.305, "c": 8.254, "beta": 96.27}, "sites": [["Sr", "4e", 0, 0.0824, 0.25], ["Sr", "8f", 0.0922, 0.4083, 0.9138], ["Sr", "8f", 0.2141, 0.0738, 0.3172], ["As", "8f", 0.1067, 0.1945, 0.5839]]}}, "notes_on_the_results": {"notes": ["The hull is built from a list of measured and predicted phases of these elements, in the same method. Most of those were relaxed by a learned potential and then loosely by DFT, which in a few left the potential's cell as it was. Unlike the crystal, the competing phases and elements weren't searched for opposed orders of spins that no one atom holds, which could lower some of them.", "The states at the Fermi level are averaged over about 0.1 eV. The mesh of k-points doesn't resolve so few, so they and the Sommerfeld coefficient are only rough.", "Through its 4 As, Sr1 shares edges with 6 Sr, and corners with 16 Sr (Sr–As–Sr 70 to 140°). Through its 3 As, Sr2 shares edges with 3 Sr, and corners with 15 Sr (Sr–As–Sr 70 to 148°). Through its 3 As, Sr3 shares edges with 2 Sr, and corners with 17 Sr (Sr–As–Sr 72 to 148°).", "Each spin is spread over several atoms or lies between them. The spin density's absolute value adds up to 2.17 μB per formula unit, and the moments within atomic spheres, without their signs, to 0.15. The state that counts as parallel spins has a net moment of 1.98 μB per formula unit. DFT often gives a metal weak moments that the real one lacks, so this one's may not be real.", "Any gap is under 0.05 eV, as the valence and conduction bands touch or nearly do. They are at most 0.03 eV apart.", "Its bands, in r²SCAN+rVV10, touch or overlap only slightly, and that functional can close a real gap."]}, "run_times": {"relaxation_and_ground_state": ["The learned potential PET-MAD, first guess at the structure, which DFT may not use (14 atoms): 11 s on 4 vCPUs (Intel Xeon).", "r²SCAN+rVV10 single point, 10 runs: from 9 s (14 atoms, 100 k-points, light settings) to 3.6 min (14 atoms, 100 k-points, spin-polarised, light settings) on 16 vCPUs, summing to 8.3 min.", "r²SCAN+rVV10 relaxation, 7 runs (14 atoms): from 14 s (192 k-points, 2 steps) to 1.9 min (100 k-points, spin-polarised, 6 steps) on 16 vCPUs (AMD EPYC), summing to 6.5 min.", "r²SCAN+rVV10 single point, 23 runs (spin-polarised): from 32 s (14 atoms, 36 k-points, light settings) to 14 min (14 atoms, 480 k-points) on 16 vCPUs (Intel Xeon), summing to 56 min.", "r²SCAN+rVV10 relaxation, 2 runs (14 atoms, spin-polarised): 3.9 min (192 k-points, 2 steps) and 5.8 min (100 k-points, 6 steps) on 16 vCPUs (Intel Xeon).", "r²SCAN+rVV10 single point with band energies, 4 runs (14 atoms, 192 k-points, spin-polarised): from 2.3 min (bands at 5 k-points) to 3.5 min (bands at 159 k-points) on 16 vCPUs (Intel Xeon), summing to 11 min.", "Together these used 24 vCPU-hours."]}}